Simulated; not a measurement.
{"formula": "LiAlF4", "space_group": "P2_1/c", "property": "band gap", "method": {"name": "HSE06, without phonons or spin–orbit coupling, but for the values that name the coupling", "program": "dft"}, "structure": {"cell": {"a": 5.353, "b": 4.487, "c": 5.253, "beta": 113.18}, "sites": [["Li", "2a", 0, 0, 0], ["Al", "2d", 0.5, 0, 0.5], ["F", "4e", 0.1822, 0.1761, 0.3734], ["F", "4e", 0.3726, 0.7233, 0.6794]], "relaxed_in": "r²SCAN", "starting_structure": "a calculated one, made by putting other elements into a structure from the Materials Project or the Crystallography Open Database and relaxing it with the learned potential PET-OMat"}, "values": {"band_gap_eV": 10.2, "gap_type": "direct", "valence_top_at": "Γ", "conduction_bottom_at": "Γ", "least_direct_gap_eV": 10.2, "band_gap_with_spin_orbit_eV": 10.2}, "ground_state": {"method": "r²SCAN", "program": "dft", "energy_above_hull_meV_per_atom": 10, "band_gap_eV": 8.8, "magnetic_order": "none"}, "notes_on_the_results": {"notes": ["Spin–orbit coupling doesn't change the gap in r²SCAN on this structure, and so is taken not to change HSE06's."], "on_the_method": {"known_error": "In our tests on 19 halides to which it gave over 6 eV, HSE06 was 2 eV narrower than the measured gap on average."}}, "run_times": {"this_property": ["HSE06 single point with band energies (12 atoms, 75 k-points, bands at 7 k-points): 8 s on 16 vCPUs (Intel Xeon 6975P-C).", "r²SCAN+SOC single point with band energies (12 atoms, 72 k-points, with a search for the band edges over many further k-points): 7 s on 16 vCPUs (Intel Xeon).", "Together these used 4.0 vCPU-minutes.", "Of these, the runs added for a study of the band edges with spin–orbit coupling (methods run: r²SCAN+SOC) used 1.9 vCPU-minutes.", "A calculation may also rest on runs that weren't added for it."]}}